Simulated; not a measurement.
{"formula": "Ca2Ta2O6F", "space_group": "Fd-3m", "property": "magnetic moments under pressure", "method": {"name": "r²SCAN, from cells of slightly less and more volume with the shape and atoms relaxed, at 0 K", "program": "dft", "known_error": "In our tests of r²SCAN on three strongly magnetic metals, the net moment's fall with pressure was within 12% of the measured one in two of them, but three times too small in YFe₂, and in 29 crystals whose d ln m/d ln V was 1 or more, another meta-GGA found no magnetic order in half, and typically differed by a factor of two in the rest."}, "notes": ["The values leave out spin–orbit coupling.", "The remaining notes are on the crystal's structure and ground state.", "Without a U, r²SCAN can turn an insulating oxide or halide with moments into a metal.", "r²SCAN can give a metal moments that are too large, or that the real one lacks, and can choose the wrong order."], "caution": "Some of these results are doubtful; see the notes after them.", "values": {"log_moment_slope_with_log_volume": null, "hydrostatic_bulk_modulus_GPa": 152}, "structure": {"origin_choice": 2, "cell": {"a": 10.333}, "sites": [["Ca", "16c", 0, 0, 0], ["Ta", "16d", 0.5, 0.5, 0.5], ["O", "48f", 0.4166, 0.125, 0.125], ["F", "8a", 0.125, 0.125, 0.125]], "relaxed_in": "r²SCAN", "starting_structure": "a measured one from the Crystallography Open Database"}, "ground_state": {"method": "r²SCAN", "program": "dft", "energy_above_hull_meV_per_atom": 77, "magnetic_order": "ferromagnetic", "kind_of_order_is_decided_in_this_method": false}, "notes_on_the_results": {"notes": ["With 2% less and more volume (steps of 0.02 in ln V), and the shape and atoms relaxed, in the same magnetic order, the pressure changes by +3.13 and −2.95 GPa, which is a bulk modulus of 152 GPa.", "The integral of the spin density's size, which is 0.09 μB per atom, changes by −3.72% when squeezed and by +1.44% when stretched. Those make no single slope, as where the spin state changes. The squeezed side alone gives a d ln m/d ln V of 1.86 and the stretched side 0.72, and neither counts as a result.", "Its elastic constants didn't settle whether the structure is mechanically stable, and these results are for it with its symmetry kept.", "The remaining notes are on the crystal's structure and ground state.", "The magnetic order is undecided, since a rougher run with opposed spins, which are slight within the atomic spheres, ended near or below parallel spins and wasn't followed up.", "The Ta ions lie on a symmetry axis and, by a rough count from the net moment, may have their d level partly filled, and no run started from a Jahn–Teller distortion that alternates from ion to ion. So r²SCAN could have missed a gap that needs such a distortion, or an order of the orbitals or charges."]}, "run_times": {"this_property": ["r²SCAN relaxation in a fixed cell, 3 runs (22 atoms, 7×7×7 k-mesh, spin-polarised): from 11 s (1 step) to 20 s (3 steps) on 16 vCPUs (AMD EPYC), summing to 48 s."]}}